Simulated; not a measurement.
{"formula": "Gd5Si3", "space_group": "P6_3/mcm", "property": "relaxed structure and formation energy", "method": {"name": "r²SCAN", "program": "dft", "known_error": "On alloys and other crystals with few anions or none in our tests, it missed measured formation enthalpies by 0.05 eV per atom and volumes by 1.5% on average. Its competing phases and elements may have used one too. Put on one zero, their energies agreed within 0.13 meV per atom in nine of ten, but about one magnetic run in fifty ended in another state."}, "notes": ["A learned potential took the relaxation's first steps, and DFT finished it. No distortion of lower symmetry was looked for, except any that an order of spins or orbitals brings, so the crystal may be unstable against one.", "The hull is built from a list of measured and predicted phases of these elements, in the same method. Most of those were relaxed by a learned potential and then loosely by DFT, which in a few left the potential's cell as it was.", "The states at the Fermi level are averaged over about 0.1 eV.", "A label such as Gd1 counts that element's sites, in the structure's order.", "The formation energy is relative to ferromagnetic hcp Gd and diamond Si.", "A real form can lie above another if it is made at high pressure or temperature. DFT can also misrank two forms, as r²SCAN puts rutile above anatase, and hcp Co above bcc.", "r²SCAN can choose the wrong magnetic order in a metal."], "values": {"formation_energy_eV_per_atom": -0.729, "energy_above_hull_meV_per_atom": 8, "cohesive_energy_eV_per_atom": 4.99, "band_gap_eV": 0.0, "states_at_fermi_level_per_eV_per_atom": 0.27, "unenhanced_sommerfeld_coefficient_mJ_per_K2_per_mol_of_atoms": 0.64, "density_g_per_cm3": 7.07, "volume_Å3_per_atom": 25.56, "magnetic_order": "ferromagnetic", "kind_of_order_is_decided_in_this_method": true, "net_moment_μB_per_formula_unit": 38.01, "dimensions_of_bonding": 3, "is_polar": false, "nearest_neighbours_Å": {"Gd–Si": 2.93}, "neighbours": {"Gd1": "6 Si at 3.12 Å and 8 Gd (2 at 3.18 and 6 at 3.60 Å)", "Gd2": "5 Si (2 at 2.93, 1 at 3.06 and 2 at 3.35 Å) and 4 Gd at 3.60 Å", "Si": "9 Gd at 2.93 to 3.35 Å"}, "shortest_distances_of_other_pairs_Å": {"Si–Si": 3.76}, "lowest_mixture_of_other_formulas": [{"formula": "Gd3Si2", "space_group": "P4/mbm", "share_of_atoms": 0.938, "formation_energy_eV_per_atom": -0.749, "structure_is_by_analogy": true}, {"formula": "Gd", "share_of_atoms": 0.062}], "energy_above_that_mixture_meV_per_atom": -27}, "measured": ["Measured at an unlisted temperature: a = 8.513 Å and c = 6.421 Å (Journal of Solid State Chemistry 177, 415, 2004; COD 1533596). The relaxed volume is 1.5% larger. In the measured cell, the relaxed fractional coordinates put every atom within 0.17 Å of its measured place.", "Measured: density 7.212 g/cm³ (X-ray).", "Measured: volume 25.19 Å³/atom (diffraction)."], "structure": {"cell": {"a": 8.615, "c": 6.364}, "sites": [["Gd", "4d", "1/3", "2/3", 0], ["Gd", "6g", 0.2614, 0, 0.25], ["Si", "6g", 0.6162, 0, 0.25]], "relaxed_in": "r²SCAN", "before_relaxation": {"source": "a measured one from the Crystallography Open Database", "space_group": "P6_3/mcm", "cell": {"a": 8.513, "c": 6.421}, "sites": [["Gd", "4d", "1/3", "2/3", 0], ["Gd", "6g", 0.2424, 0, 0.25], ["Si", "6g", 0.6044, 0, 0.25]]}}, "notes_on_the_results": {"notes": ["The crystal lies 8 meV per atom above another structure of this formula, one built by analogy with a form of Ce₅Si₃, in space group I4/mcm. That structure has a formation energy of −0.737 eV per atom and 25.0 Å³ per atom, and is listed with 16 atoms in its primitive cell. On its own mesh of k-points, that structure's gap is zero in r²SCAN.", "The relaxed crystal is itself among the listed phases, and the Materials Project or the COD lists a sample in its space group.", "It has no gap, as the valence and conduction bands overlap, by at least 0.56 eV."]}, "run_times": {"relaxation_and_ground_state": ["r²SCAN single point (16 atoms, 36 k-points, spin-polarised): 17 s on 4 vCPUs (AMD EPYC).", "r²SCAN single point, 13 runs (spin-polarised): from 14 s (16 atoms, 150 k-points, light settings) to 95 s (32 atoms, 108 k-points, light settings) on 16 vCPUs (AMD EPYC), summing to 8.1 min.", "r²SCAN relaxation, 2 runs (spin-polarised, 6 steps): 38 s (16 atoms, 150 k-points) and 82 s (32 atoms, 75 k-points) on 16 vCPUs.", "r²SCAN single point with band energies, 4 runs (16 atoms, 288 k-points, spin-polarised): from 15 s (bands at 6 k-points) to 83 s (bands at 172 k-points) on 16 vCPUs, summing to 2.7 min.", "Together these used 3.4 vCPU-hours."]}}